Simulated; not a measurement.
{"formula": "Mg3Au4Al2", "space_group": "C2/m", "property": "Bader charges", "method": {"name": "r²SCAN, with Bader's analysis of the density", "program": "our DFT code", "known_error": "In our tests on over 100 crystals, our DFT code's and VASP's mean charges of an element differed by 0.01 e in the median, and by about 0.3 e at most, in perchlorates, where our DFT code's match a calculation with all the electrons."}, "notes": ["Sites are numbered by element in the order of the structure's list, and are given only where an element's atoms differ by 0.05 e or more.", "A Bader charge is not an oxidation state: in a salt it's usually smaller, and in an alloy it also counts how the atoms share the space.", "Our own script averages the atoms' charges, and gives any maximum of the density on a bond between two like atoms of a non-metal or metalloid to those atoms.", "Electrons between the atoms, as in an electride, count as an atom's unless the density has a maximum there.", "The values leave out spin–orbit coupling."], "values": {"mean_charges_e": {"Mg": 1.61, "Au": -2.05, "Al": 1.68}, "charges_of_unlike_sites_e": {"Au1": -2.41, "Au2": -1.7}, "mean_basin_volumes_Å3": {"Mg": 5.8, "Au": 31.4, "Al": 9.4}}, "structure": {"cell": {"a": 7.849, "b": 4.549, "c": 9.46, "beta": 106.64}, "sites": [["Mg", "2a", 0, 0, 0], ["Mg", "4i", 0.4045, 0, 0.2125], ["Au", "4i", 0.1093, 0, 0.3248], ["Au", "4i", 0.2986, 0, 0.8952], ["Al", "4i", 0.199, 0, 0.6012]], "relaxed_in": "r²SCAN", "starting_structure": "a calculated one from the Alexandria database"}, "ground_state": {"method": "r²SCAN", "program": "our DFT code", "energy_above_hull_meV_per_atom": 47, "magnetic_order": "none"}, "run_times": {"this_property": ["Our DFT code, r²SCAN single point with Bader charges (9 atoms, 605 k-points): 13 s on 16 vCPUs (AMD EPYC)."]}}